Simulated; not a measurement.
{"step": "Ir(C2H4)* → Ir* + C2H4*", "covered_by": "AlCl*, 6 in the cell, or 5.9 a nm²", "face": "IrAl(110)", "about": "Part of a network of reactions for the thermal atomic layer deposition of IrAl on itself. The slab was cut from the crystal at rev-vdW-DF2's lattice (a = 3.006 Å), and is 6.5 Å thick, with its lowest 50% of atoms held and Al and Ir outermost. In rev-vdW-DF2 it had the lowest surface energy, by only 1 to 3%, of 8 endings of 5 low-index faces that aren't polar, each in its smallest cell, at chemical potentials midway between those of the film's equilibria with its two neighbouring solids. In rev-vdW-DF2's tests of this slab with Cl, CO and an adatom, a finer k-mesh than the energies' moved an energy of adsorption by up to 0.04 eV (2.2%), a wider cell (where the site was the same) by 0.02 eV (1.0%), and more held layers by 0.08 eV (4.1%), where the percentages are of those energies' mean size.", "method": "Plane-wave PAW DFT in our DFT code. rev-vdW-DF2 made the structures and vibrations, from starts that learned potentials proposed, and r²SCAN+rVV10, optB88-vdW and RPBE are single points on those structures. optB88-vdW is close kin to rev-vdW-DF2, so their agreement shows little. RPBE has no dispersion, so it binds large fragments too weakly, to the slab and to each other. A star marks what is adsorbed. Energies are electronic, with no zero-point energy unless they say so. PET-MAD ran with D3 dispersion. The slab is Al32Ir32, with its lowest 32 atoms held, in a cell of 1.02 nm² by 25 Å, with a dipole correction. Its k-mesh is 2×2 shifted for structures and 3×3 for energies, which are extrapolated from a Gaussian smearing of 0.2 eV. Each energy had a search for lower electronic states. rev-vdW-DF2's also tested for a magnet, and the other methods have spin only where it found one. In a bond or a structure the slab's atoms are marked (s) and the layer's (l), and z is from the slab's highest atom under the layer alone. Atoms count as bonded within 1.22 times the sum of their covalent radii plus 0.1 Å, and hollows of different stacking aren't told apart. Wavenumbers are with the slab held still, so by the reduced mass the stretch of a bond to one of its atoms is too low, by up to about half where that atom is much the lighter. The layer is held still too, so the stretch of a heavy atom's bond to one of its light atoms can be several times too low. The layer's copies are spectators, and whatever the equation names is added to them. Every structure has that same count, which stay whole on the slab but are arranged anew, and its energy is taken against the layer alone, as its own search arranged it, which needn't be the lowest way. What is added can squeeze the spectators into the rest of a small cell, which can cost more than on a wide face at this coverage. Only a metal atom that is added, bare or in a complex, may bond to spectators, and not if one of its ligands is their like. Any other bond to one counts as another species, and so as another step. Whether such a layer would form, or last at a process's temperature, isn't tested here. Each reactant and product is at its lowest found, in a cell of its own with the whole layer.", "the_layer_alone_in_rev-vdW-DF2": {"copies_by_their_bonds": {"Al to 2 Al and 2 Ir": 6}, "contacts_of_bonding_length_between_copies": {"Al–Al": 1, "Al–Cl": 2}}, "search": "The learned potential PET-MAD began 64 scans, tried tops in 160 further arrangements of the spectators, and refined the lowest. DFT tried 3 of its lowest paths, and a lower one may exist. Moves between sites, of the spectators too, are taken to be faster than the step.", "known_errors": ["Against 15 barriers of small molecules on Ru, Rh, Ir and NiAl, derived from measurements (three are those of functionals that match molecular beams, one of them RPBE), the mean absolute error was 0.41 eV (46% of the mean size) in rev-vdW-DF2, 0.50 (55%) in r²SCAN+rVV10, 0.35 (39%) in optB88-vdW and 0.16 (18%) in RPBE. On average rev-vdW-DF2 put the 7 from the gas 0.56 eV (77%) too low, the 5 splittings on the surface 0.29 eV (31%) too low and the 3 recombinations 0.28 eV (22%) too high. In rev-vdW-DF2, 29 differences between them of over 0.2 eV (0.87 on average) were 58% off, and 86% had the right sign. So rev-vdW-DF2 missed our pass mark (0.2 eV and 25%, with differences under 50% off and 85% right in sign). RPBE met it. Trends between faces are barely tested. No measured case had a halogen, a precursor or a large ligand, or was on Mo or a silicide.", "In all 26 whole reactions that were checked against tabulated enthalpies (of metal halides, carbonyls and RuO₄), all four methods put the way from the gaseous precursor to the film too far uphill, by a mean 1.6 to 1.9 eV a molecule (47% to 57% of the mean size). Their spread doesn't show this error, and how it's shared among the steps is unknown.", "That check is of clean faces. Among spectators only two values were checked, water's binding among O on Ru and CO's barrier to burning among O on Rh (with 0.44 of a layer, against the measured 0.5), and the mean absolute error was 0.18 eV (20% of the mean size) in rev-vdW-DF2, 0.33 (37%) in r²SCAN+rVV10, 0.18 (21%) in optB88-vdW and 0.27 (30%) in RPBE. These are too few for a pass.", "A lower arrangement may exist. A fragment that is no step's reactant has seldom had such a start.", "Of 161 random states and tops on covered faces, a search twice as long from another seed found one lower by over 0.1 eV for 29 (18%), by 1.12 eV at most, and only a higher one for 25. It found one for 1 of the 2 that had none.", "In 14 random cases with no spin in the narrower cells, VASP's r²SCAN+rVV10 gave the saddles' heights over their two ends within 0.008 eV of this program's on average (1.0% of their mean size), and 0.04 eV at worst."], "outcome": "On the lowest proposed path DFT couldn't converge this step's saddle, so the barrier is only an estimate, which may be too high or too low. The top is no stationary point: DFT relaxed it with its reacting coordinates held where PET-MAD's path was highest, and with springs on any other bond within the adsorbate that was about to part. ", "top_above_the_reactants_eV": {"clean": {"rev-vdW-DF2": 1.11, "r²SCAN+rVV10": 1.14, "optB88-vdW": 1.11, "RPBE": 1.48}}, "top_above_the_products_eV": {"clean": {"rev-vdW-DF2": 0.68, "r²SCAN+rVV10": 0.72, "optB88-vdW": 0.68, "RPBE": 0.76}}, "reaction_energy_eV": {"covered": {"rev-vdW-DF2": 0.48, "r²SCAN+rVV10": 0.44, "optB88-vdW": 0.6, "RPBE": 0.69, "range": "0.25 eV, 45% of their mean size (0.16 eV without RPBE)", "signs": "agree"}, "clean": {"rev-vdW-DF2": 0.43, "r²SCAN+rVV10": 0.42, "optB88-vdW": 0.43, "RPBE": 0.73}}, "in_rev-vdW-DF2": {"apart": {"Ir(C2H4)*": "Ir to 2 Al and 2 Ir; Ir to a spectator's Al (×2)", "Ir*": "Ir to 2 Al and 2 Ir; Ir to a spectator's Al (×4); Ir to a spectator's Cl", "C2H4*": "C to 1 Ir (×2)"}, "at_the_top": {"bonds_to_the_slab_Å": {"Ir1–Al(s)": [2.45, 2.47], "Ir1–Ir(s)": [2.8, 2.81], "C2–Ir(s)": [2.22], "C5–Ir(s)": [2.22]}, "own_bonds_Å": {"C2–H3": 1.1, "C2–H4": 1.1, "C2–C5": 1.42, "C5–H6": 1.1, "C5–H7": 1.09}, "bader_charge_e": -2.16, "bader_charges_e": {"Ir1": -2.04, "C2": -0.1, "H3": 0.04, "H4": -0.01, "C5": -0.11, "H6": 0.04, "H7": 0.02}, "work_function_eV": {"the_layer_alone": 5.34, "with_it": 4.88}, "wavenumbers_cm-1": "98i 124 127 135 155 171 330 437 705 762 820 935 957 1138 1179 1398 1452 2940 2943 3001 3037", "to_the_nearest_spectators_Å": ["Ir1–Al(l) 2.38", "Ir1–Al(l) 2.41", "H4–Al(l) 2.73"], "structure_Å": "Ir1 0.00 0.00 1.77; C2 -2.74 1.05 2.26; H3 -2.40 0.11 2.71; H4 -3.83 1.16 2.36; C5 -1.91 2.19 2.27; H6 -0.91 2.16 2.73; H7 -2.35 3.19 2.37; Al(s) 0.75 1.41 -0.09; Al(s) -1.11 -1.21 -0.07; Ir(s) -1.91 1.33 0.22; Ir(s) 1.67 -1.20 -0.14; Al(l) 2.37 0.24 1.95; Al(l) 0.71 -2.30 1.96; Al(l) -6.15 2.54 1.91"}}, "notes": ["The clean face's top is no saddle."], "notes_on_the_results": {"doubts": ["In rev-vdW-DF2 1 of 4 starts of Ir* didn't stay as they were. The lowest of those bonded to a spectator, or changed or pushed off one, 0.08 eV above the given state."]}, "run_times": ["a search for a fragment's layers with the learned potential PET-MAD (86 atoms): 1,811 s on 16 vCPUs (AMD EPYC).", "anneals by molecular dynamics, and relaxations with a learned potential, and not DFT (76 atoms): 83 s on one shared H100.", "relaxations with a learned potential, and not DFT (76 atoms): 1 s on one shared H100.", "rev-vdW-DF2 relaxation of a slab in our DFT code, 5 runs (76 atoms): 79 to 117 s each on 16 vCPUs (AMD EPYC, Intel Xeon).", "rev-vdW-DF2 single point on a slab in our DFT code, with a search for lower electronic states, 3 runs (76 to 83 atoms): 31 to 1,871 s each on 16 vCPUs (AMD EPYC, Intel Xeon).", "a search for a fragment's poses with the learned potential PET-MAD (71 atoms): 287 s on 16 vCPUs (AMD EPYC).", "a search for a step's saddles with the learned potential PET-MAD, 2 runs (71 to 83 atoms): 1,905 to 3,982 s each on 16 vCPUs (AMD EPYC, Intel Xeon).", "a search for a fragment's poses among spectators with the learned potential PET-MAD (83 atoms): 304 s on 16 vCPUs (Intel Xeon).", "rev-vdW-DF2 search for a saddle and its ends in our DFT code, with the learned potential PET-MAD choosing the steps (83 atoms): 327 s on 16 vCPUs (AMD EPYC).", "r²SCAN+rVV10 single point on a slab in our DFT code, with a search for lower electronic states, 2 runs (76 to 83 atoms): 92 to 189 s each on 16 vCPUs (AMD EPYC).", "optB88-vdW single point on a slab in our DFT code, with a search for lower electronic states, 2 runs (76 to 83 atoms): 40 to 49 s each on 16 vCPUs (AMD EPYC).", "RPBE single point on a slab in our DFT code, with a search for lower electronic states, 2 runs (76 to 83 atoms): 43 to 136 s each on 16 vCPUs (AMD EPYC, Intel Xeon).", "rev-vdW-DF2 force constants of an adsorbate by finite differences in our DFT code, 2 runs (83 atoms): 255 to 280 s each on 16 vCPUs (AMD EPYC)."]}